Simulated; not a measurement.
{"formula": "U(HPO3)2", "space_group": "P-3m1", "property": "lattice thermal conductivity", "of": {"temperature_K": 300}, "method": {"name": "the phonons' Boltzmann equation by relaxation times, with three-phonon and isotope scattering but none by spins, and wave-like tunnelling between branches, on forces from r²SCAN+rVV10", "program": "The DFT code and phono3py 4.13, with our own scripts for the force constants", "known_error": "In our tests near 300 K, some in PBEsol, crystals that were too anharmonic for this method or had imaginary modes came out at 0.3 to 4 times the measured value."}, "notes": ["The crystal is taken as perfectly ordered, and any mixing of its elements on one kind of site, as in a solid solution, would usually lower the conductivity, and greatly if their masses differ widely.", "Hydrogen's zero-point motion is large, and its effect on the force constants is left out.", "The vibrations are calculated without spin–orbit coupling, which can shift them with such heavy atoms.", "The remaining notes are on the crystal's structure and ground state.", "A partly filled 5f shell has several states in r²SCAN, and a calculation can end in one that is up to 0.1 eV per atom above the lowest, with another gap and another ranking of the magnetic orders.", "The ground state's moments on uranium are the spins alone, without the orbital moments that spin–orbit coupling brings. The real moments on uranium, and their order, may be quite different, or they may vanish.", "r²SCAN puts the filled 5f levels of uranium too high and the empty ones too low, so the real gap may be much wider than r²SCAN's, as it was by 1.5 to 2 eV in our tests of three dioxides.", "With spin–orbit coupling a gap in r²SCAN+rVV10 is usually too narrow, so it needn't be nearer the real one than the gap without.", "r²SCAN+rVV10 can choose the wrong magnetic order, or give one to a crystal that really has none."], "caution": "Some of these results are doubtful; see the notes after them.", "values": {"conductivity_W_per_m_K": null}, "structure": {"cell": {"a": 5.768, "c": 5.17}, "sites": [["U", "1a", 0, 0, 0], ["H", "2d", "1/3", "2/3", 0.4046], ["P", "2d", "1/3", "2/3", 0.675], ["O", "6i", 0.1873, 0.8127, 0.7615]], "relaxed_in": "r²SCAN+rVV10", "starting_structure": "a calculated one from the Open Quantum Materials Database"}, "ground_state": {"method": "r²SCAN+rVV10", "program": "dft", "energy_above_hull_meV_per_atom": 6, "magnetic_order": "antiferromagnetic"}, "notes_on_the_results": {"notes": ["The conductivity isn't settled, since the fitted force constants give imaginary phonons, among them one of 41i cm⁻¹ at Γ, moving the atoms mostly perpendicular to c, with 100% of its kinetic energy on O, so the crystal is probably unstable at 0 K in this method.", "With the imaginary modes simply left out, phono3py gives 1.0 W/(m K) at 300 K, as a mean over directions, with principal values from 0.98 to 1.1. That is by relaxation times and tunnelling, and without four-phonon scattering. It may be far off, and counts as no value. In our test in DFT, five real crystals with modes of up to 110i cm⁻¹ came out at 0.3 to 1.9 times their measured conductivities.", "The forces are those of the antiferromagnetic state that was calculated, at 0 K. Its spins then have less symmetry than the crystal, so the fit averages the force constants over their domains, and misses the harmonic forces by 0.6%. Heat that the spins carry is left out, and so is their scattering of phonons. That scattering would lower the lattice's part, above all where the spins are disordered. In our test at 300 K, MnF₂, MnO and MnTe, and NiO and Fe₂O₃ with a U, came out at 0.7 to 1.4 times their measured conductivities, but Cr₂O₃ at 3.4 times.", "Its harmonic spectrum, by frozen waves, isn't settled, since shifts of the atoms by about 0.003 Å changed the energy or the moments by more than harmonic forces allow. So its stability isn't known, and the same may have spoilt the numbers here.", "The remaining notes are on the crystal's structure and ground state.", "In its magnetic order, a distortion strains the crystal by up to 1.3% and shifts atoms by up to 0.04 Å, which is averaged out in the structure that is given."]}, "run_times": {"this_property": ["Drawing of randomly displaced supercells: 2 s on 4 vCPUs (AMD EPYC).", "r²SCAN+rVV10 single point, 52 runs (spin-polarised): from 40 s (66 atoms, 12 k-points) to 3.2 min (110 atoms, 8 k-points) on 16 vCPUs (AMD EPYC), summing to 73 min.", "PBEsol+U single point, 4 runs (22 atoms, spin-polarised): from 8 s (18 k-points, light settings) to 47 s (36 k-points) on 4 vCPUs (AMD EPYC), summing to 87 s.", "PBEsol+U search for the lowest filling of the orbitals, 2 runs (22 atoms, 8 k-points, spin-polarised, light settings): 7 to 35 s each on 4 vCPUs (AMD EPYC).", "PBEsol+U relaxation, 3 runs (22 atoms, spin-polarised): from 33 s (36 k-points, 2 steps) to 3.1 min (36 k-points, 20 steps) on 16 vCPUs (AMD EPYC), summing to 4.8 min.", "PBEsol+U single point with band energies, 2 runs (22 atoms, 120 k-points, spin-polarised): 26 s (bands at 45 k-points) and 30 s (bands at 85 k-points) on 16 vCPUs (AMD EPYC).", "PBEsol+U DFPT permittivity and Born charges with their ground state (22 atoms, 36 k-points, spin-polarised): 2.3 min on 16 vCPUs (AMD EPYC).", "phono3py, harmonic phonons, after a fit of force constants to given forces (11 atoms, 891 q-points): 31 s on 16 vCPUs (AMD EPYC).", "phono3py, phonon Boltzmann transport by relaxation times with three-phonon scattering, after a fit of force constants to given forces (11 atoms, 891 q-points): 2.4 min on 16 vCPUs (AMD EPYC).", "Together these used 23 vCPU-hours."]}}